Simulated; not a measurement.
{"formula": "Mg8Ir2Zn", "space_group": "C2/m", "property": "Mössbauer parameters", "of": {"nucleus": "193Ir"}, "method": {"name": "r²SCAN", "program": "dft", "known_error": "These runs use's own PAW data, which differ from the ground state's."}, "notes": ["Spin–orbit coupling is left out, which can move the gradients at and beside Ir. In our tests it moved some heavy elements' by next to nothing, and Bi's in Bi₂Se₃ by over half."], "structure": {"cell": {"a": 14.461, "b": 4.439, "c": 6.748, "beta": 112.88}, "sites": [["Mg", "4i", 0.1208, 0, 0.4512], ["Mg", "4i", 0.1761, 0, 0.9166], ["Mg", "4i", 0.3321, 0, 0.7653], ["Mg", "4i", 0.4663, 0, 0.2676], ["Ir", "4i", 0.2956, 0, 0.3389], ["Zn", "2a", 0, 0, 0]], "relaxed_in": "r²SCAN", "starting_structure": "a calculated one from the Alexandria database"}, "values": {"sites": {"Ir": {"isomer_shift_mm_per_s": 0.48, "quadrupole_splitting_mm_per_s": -1.18, "Vzz_1e21_V_per_m2": -7.65, "asymmetry": 0.05, "Vzz_axis": "at 60° to its shortest bond (to Mg)"}}}, "ground_state": {"method": "r²SCAN", "program": "dft", "energy_above_hull_meV_per_atom": 55, "magnetic_order": "none"}, "notes_on_the_results": {"notes": ["The parameters are for atoms at rest. Velocities are for the γ ray of 73 keV. The splitting has the sign of eQVzz, for the ground level's tabulated quadrupole moment Q of +751 mb (Stone, IAEA, INDC(NDS)-0833, 2021).", "By Löwdin's projections in the DFT code, Ir's d orbitals hold 8.83 electrons, and dxy + dx²−y² − (dxz + dyz)/2 − dz² is −0.01, with z along the axis of Vzz. These counts move charge from anions to cations, so they compare only between sites with like neighbours, and to about 0.03 electron. A positive imbalance makes Vzz more positive, but uneven p orbitals, which aren't counted, often outweigh it.", "The isomer shift is against Ir metal, from the density at the nucleus by a straight line that is fitted to the measured shifts of 7 sites. So few sites make the known error itself unsure, and five of them are complex ions, which we calculated in salts of our own choice."]}, "run_times": {"this_property": ["r²SCAN single point with electric field gradients (11 atoms, 1,024 k-points): 2.7 min on 4 vCPUs (Intel Xeon).", "r²SCAN single point with electric field gradients on a coarser k-mesh as a check (11 atoms, 432 k-points): 37 s on 4 vCPUs (Intel Xeon).", "r²SCAN single point (11 atoms, 432 k-points): 15 s on 16 vCPUs (AMD EPYC).", "Together these used 17 vCPU-minutes."]}}